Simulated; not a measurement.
{"formula": "Fe5B2As", "space_group": "I4/mcm", "property": "Bader charges", "method": {"name": "r²SCAN, with Bader's analysis of the density", "program": "our DFT code", "known_error": "In our tests on over 100 crystals, our DFT code's and VASP's mean charges of an element differed by 0.01 e in the median, and by about 0.3 e at most, in perchlorates, where our DFT code's match a calculation with all the electrons."}, "notes": ["A Bader charge is not an oxidation state: in a salt it's usually smaller, and in an alloy it also counts how the atoms share the space.", "Our own script averages the atoms' charges, and gives any maximum of the density on a bond between two like atoms of a non-metal or metalloid to those atoms.", "Electrons between the atoms, as in an electride, count as an atom's unless the density has a maximum there.", "The remaining notes are on the crystal's structure and ground state.", "r²SCAN puts the magnetic metals Cr, Fe and Co too low in energy beside many of their compounds, so one that has been made can seem unstable, most of all where that element is among its competing phases.", "r²SCAN can give a metal moments that are too large, or that the real one lacks, and can choose the wrong order."], "caution": "The crystal's structure or ground state is in some doubt; see the notes after the results.", "structure": {"cell": {"a": 5.545, "c": 10.744}, "sites": [["Fe", "4c", 0, 0, 0], ["Fe", "16l", 0.1679, 0.6679, 0.131], ["B", "8h", 0.3841, 0.8841, 0], ["As", "4a", 0, 0, 0.25]], "relaxed_in": "r²SCAN", "starting_structure": "a guess, made by putting other elements into another crystal's structure, and relaxing or resizing it with learned potentials"}, "values": {"mean_charges_e": {"Fe": 0.44, "B": -0.67, "As": -0.85}, "mean_basin_volumes_Å3": {"Fe": 10.1, "B": 8.1, "As": 16.1}}, "ground_state": {"method": "r²SCAN", "program": "our DFT code", "energy_above_hull_meV_per_atom": 52, "magnetic_order": "antiferromagnetic", "kind_of_order_is_decided_in_this_method": false}, "notes_on_the_results": {"notes": ["The remaining notes are on the crystal's structure and ground state.", "The magnetic order is undecided, since the lowest states are too close to rank with confidence."]}, "run_times": {"this_property": ["Our DFT code, r²SCAN single point with Bader charges (32 atoms, 300 k-points, spin-polarised): 87 s on 16 vCPUs (AMD EPYC)."]}}